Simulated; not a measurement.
{"defect": "a regular In atom, as a place where a carrier may trap itself", "place": "4.8 Å into the amorphous In₃GaZn₂O₈ from interface 1, amorphous In₃GaZn₂O₈ under amorphous Al₂O₃", "stack": "amorphous Al₂O₃ on amorphous In₃GaZn₂O₈", "series": ["regular sites of one stack as traps, in a stack of amorphous Al₂O₃ on amorphous In₃GaZn₂O₈"], "model": "The clean cell has 270 atoms and is 11.0 × 11.0 Å in the plane. It repeats 15 Å of amorphous In₃GaZn₂O₈ and 12 Å of amorphous Al₂O₃, with no vacuum. The periodic stack has 15 Å of amorphous In₃GaZn₂O₈ and 12 Å of amorphous Al₂O₃, with two abrupt interfaces and no hydrogen. Both glasses were melted and quenched together, with walls to keep their cations from mixing, on the learned potential NEP89, and then annealed on the learned potential PET-MAD, while a restraint kept the layers from polarising along the normal. This one was chosen from 8 that r²SCAN relaxed, by their energies, gaps, built-in fields and odd coordinations. It was quenched as InGaZnO₄, and In then replaced half of the Ga, evenly in depth and on the sites with more neighbours. r²SCAN aged it by keeping whichever of 882 local disturbances lowered it, and relaxed its atoms and its period at a fixed area. The glass rearranged on that replacement, with atoms moving by up to 2.1 Å, so a site may have other neighbours than in the InGaZnO₄ stack. It is one model of many possible local structures.", "method": "Plane-wave PAW DFT in our DFT code, with waves that fade out about a cutoff of 510 eV and end at 561, the one k-point (¼, ¼, ¼) and 0.01 eV of Gaussian smearing. The meta-GGA r²SCAN and the screened hybrid HSE06 each relaxed all the atoms, at a fixed lattice. The learned potential PET-MAD, which knows no charge, relaxed 32 starts near this site and proposed 2 forms. Rough neutral single points, and then the relaxed states' orbitals, suggested which charges could be stable with the Fermi level between about -0.1 and 2.5 eV on HSE06's scale below. No charge past ±4 was tried, nor past ±2 in a cell that differs from the clean one only by an O atom or an added H. r²SCAN relaxed the likeliest forms, and some that were built by rule, with the charge 0 or −1. In each charge that it held, it also relaxed any new form among the lowest two that another learned potential found from those forms and 32 or more distortions. That search had two rounds, whose starts and forms are counted together, repeats included. The second had more and other distortions, and handed up to twice as many forms to r²SCAN. HSE06 relaxed the lowest of them and further starts, with the charge 0 or −1. Each charge's lowest state was then solved again, in every functional, with a free spin and a search for lower electronic states. A charge counts only if it stays at the defect. Its periodic images are removed by this study's own solution of Komsa and Pasquarello's model, with a Gaussian charge and a fitted dipole between layers of calculated permittivity, lined up at the far atoms. As a check, HSE06 relaxed each state again in a cell of twice the area, without that search. A layer's band edges are calculated apart, in the same functional on a k-mesh, and lined up by the potential at its inner atoms. They are the bulk material's, and lack a thin layer's confinement, though a monolayer's are those of the lone sheet. A crystal's have r²SCAN's shift from spin–orbit coupling, which nothing else has, and a glass's lie in the tails of its bands. No energy has vibrations or temperature.", "known_errors": "Against 10 measured levels of dangling bonds at Si and SiC under SiO₂, HSE06 was 0.58 eV off on average (28% of the gap). That failed our check, as it did no better between like cases than predicting no change. On Si its +1/0 levels were on average 0.31 eV too low (28%), and its 0/−1 levels 0.13 eV too high (12%). On SiC those of a C adatom over a second-layer C, which may not be the measured centre, were 2.01 eV too high (62%). Against 46 measured levels of main-group defects in bulk crystals, placed in the middle of such stacks' channels, HSE06 gave a value for 43, and was 0.13 eV off on average (7% of the gap). That missed our marks, but beat predicting no change between like cases. Against 24 measured levels of transition metals placed likewise, HSE06 was 0.18 eV off on average (13% of the gap). That passed our check. Against 9 measured levels in insulators, which are less surely assigned, HSE06 gave a value for 7, and was 0.54 eV off on average (8% of the insulator's calculated gap), mostly too low. That missed our marks, but beat predicting no change between like cases. Against 36 measured valence offsets at insulators, HSE06 was 0.73 eV off on average (36% of their size), mostly too low. That missed our marks, but beat predicting no change between like cases. HSE06's isotropic hyperfine couplings were a median of 22% from 9 measured ones. That missed our marks, but beat predicting no change between like cases. A 4×4 k-mesh moved r²SCAN's formation energies of seven defects by up to 0.03 eV (about 1%) in a stack on Si that is 12 Å wide, and a Si vacancy's by 0.18 eV (about 5%) in one of 11 Å. The search for forms had one round unless the method says two, and it can miss a lower one, above all in a glass. After one round, a harder search put some charge over 0.1 eV lower in r²SCAN in 18 of 70 random defects, by 0.55 eV on average (19% of those formation energies) and up to 1.3. After two, a third round did so in 8 of 50 others, by 0.47 eV on average (23% of those formation energies) and up to 1.0. A state with fewer than two unpaired electrons had our DFT code's light search for lower electronic states, and its standard one lowered none of 180 such states. In 139 defects, VASP's r²SCAN levels on the same structures differed by 0.02 eV on average (0.8% of the first layer's HSE06 gap).", "notes": ["The clean stack has this site as it stands, so the formation energies are only those of charging or reshaping it.", "None of the other charges that were tried gave HSE06 a deep level in that range. This cell can't show a shallow level.", "In HSE06 the valence band of amorphous Al₂O₃ reaches into the gap of amorphous In₃GaZn₂O₈, to 0.14 eV, so a level or a Fermi level under that lies in that band."], "conventions": "Edges, levels and orbitals count from each functional's own valence edge of amorphous In₃GaZn₂O₈, where that layer comes nearest to the defect. A formation energy has the Fermi level there. Atoms keep their numbers in the clean stack. The near atoms' places count from the defect's centre, with z across the layers. Each is at its periodic image nearest that, so a bond may cross the cell's edge. An IAO charge is an atom's charge in our DFT code's intrinsic atomic orbitals.", "the_site_in_the_clean_stack_in_HSE06": {"atoms": [{"atom": "In38", "bonds_angstrom": ["O 2.084", "O 2.104", "O 2.138", "O 2.221", "O 2.273"], "iao_charge": 1.16}]}, "band_edges_eV": {"HSE06": {"amorphous In₃GaZn₂O₈": {"valence": 0.0, "conduction": 2.26}, "amorphous Al₂O₃": {"valence": 0.14, "conduction": 5.58}}, "HISS": {"amorphous In₃GaZn₂O₈": {"valence": 0.0, "conduction": 3.19}, "amorphous Al₂O₃": {"valence": 0.05, "conduction": 6.56}}, "TASK": {"amorphous In₃GaZn₂O₈": {"valence": 0.0, "conduction": 2.07}, "amorphous Al₂O₃": {"valence": 0.02, "conduction": 6.14}}, "r²SCAN": {"amorphous In₃GaZn₂O₈": {"valence": 0.0, "conduction": 1.18}, "amorphous Al₂O₃": {"valence": 0.14, "conduction": 4.51}}}, "lowest held charges as the Fermi level rises through the gap of amorphous In₃GaZn₂O₈": {"HSE06": ["0"], "HISS": ["0"], "TASK": ["0"], "r²SCAN": ["0"]}, "charge_states": [{"charge": "0", "formation_energy_eV": {"HSE06": 0.0, "HISS": 0.0, "r²SCAN": 0.0}, "in_HSE06": {"net_spin_moment_mu_B": 0, "atoms": [{"atom": "In38", "bonds_angstrom": {"O110": 2.084, "O104": 2.104, "O266": 2.138, "O241": 2.221, "O132": 2.273}, "iao_charge": 1.16, "iao_charge_in_the_clean_stack": 1.16}], "largest_move_of_a_host_atom_angstrom": {"within 5 Å": 0.0, "beyond": 0.01}, "included_correction_for_periodic_images_eV": 0.0, "near_atoms_angstrom": {"In38": [0.0, 0.0, 0.0], "O110": [0.63, 0.6, -1.89], "O104": [-0.47, 2.03, 0.31], "O266": [-0.57, -1.62, 1.27], "O241": [1.94, -0.94, 0.55], "O132": [-2.18, -0.12, -0.65], "O138": [-0.35, 0.41, 2.87], "Zn59": [1.28, -1.72, 2.3], "In29": [-0.11, 2.62, -1.86], "In10": [-2.58, 1.95, -0.01], "In3": [-2.09, -0.65, 2.43], "Zn56": [2.08, -2.55, -0.61], "In6": [-1.76, -2.92, 0.18], "O224": [0.27, -3.32, -0.94], "Ga2": [3.58, -0.08, 0.48], "Zn50": [-0.69, -2.67, -2.55], "Zn44": [-1.05, 2.2, 2.94]}}, "change of HSE06's formation energy in a cell of twice the area, eV": 0.0}], "charges_tried_and_not_held": {"HSE06": {"−1": "an electron lay in the stack's own empty states, wholly or in part"}, "r²SCAN": {"−1": "an electron lay in the stack's own empty states, wholly or in part"}}, "run_times": ["r²SCAN relaxation in our DFT code (270 atoms): 64 s on 16 vCPUs (AMD EPYC).", "search of the defect's forms with the learned potential PET-MAD, 2 runs (270 atoms): 98 to 294 s each on 16 vCPUs (AMD EPYC).", "r²SCAN single point with a search for lower states in our DFT code (270 atoms): 129 s on 16 vCPUs (AMD EPYC).", "r²SCAN rough single points on the proposed forms in our DFT code (270 atoms): 40 s on 16 vCPUs (AMD EPYC 9755).", "r²SCAN relaxation in our DFT code, 3 runs (270 atoms): 9 to 16 s each on one H100.", "relaxations with a learned potential, and not DFT, 2 runs (270 atoms): 9 to 13 s each on one shared H100.", "r²SCAN single point with a search for lower states in our DFT code (270 atoms): 14 s on one H100.", "HSE06 relaxation in our DFT code, 2 runs (270 to 540 atoms): 25 to 32 s each on one H200.", "HSE06 single point with a search for lower states in our DFT code (270 atoms): 598 s on 32 vCPUs (AMD EPYC).", "HSE06 relaxation in our DFT code, 3 runs (270 to 540 atoms): 20 to 30 s each on one H100.", "HSE06 single point with a search for lower states in our DFT code (270 atoms): 37 s on one H100.", "HISS single point with a search for lower states in our DFT code (270 atoms): 52 s on one H100.", "HISS single point with a search for lower states in our DFT code (270 atoms): 909 s on 32 vCPUs (Intel Xeon).", "TASK single point with a search for lower states in our DFT code (270 atoms): 13 s on one H100.", "TASK single point with a search for lower states in our DFT code (270 atoms): 136 s on 16 vCPUs (AMD EPYC)."]}